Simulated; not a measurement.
{"material": "amorphous Zn₀.₇Sc₀.₃O₁.₁₅ on 4H-SiC", "family": "amorphous insulators on GaN and silicon carbide", "design": {"channel": "4H-SiC", "host": "Zn", "guest": "Sc", "share": 0.3, "nitrogen": 0}, "what": "one periodic stack of amorphous Zn₀.₇Sc₀.₃O₁.₁₅ and 4H-SiC(0001), with two interfaces", "formula": "Sc16Zn38C120H24O74Si120", "method": "Quenched from the melt with the learned potential PET-MAD, and partly relaxed in r²SCAN with the channel's inner planes held. The barriers use this stack's line-up, HSE06 edges for the channel, and dielectric-dependent PBE0 edges for the vibrating glass. The channel is two mirrored halves, whose backs are capped with hydrogen and face each other across a gap.", "check_against_measurements": {"summary": "Barriers for holes were compared with 18 photoemission values from three groups, mostly of simple oxides on GaN. A change of insulator within one group's values was 0.63 eV off, against 1.03 eV for predicting no change, but among the metal oxides alone it was hardly better than predicting no change. Barriers for electrons failed the same check (1.6 eV off, no better than no change), and oxynitrides, the interface's own dipole and the other properties are unchecked.", "properties": {"barrier for holes": {"bar": "missed, with an error in a change of 0.63 eV, where 0.5 was allowed and predicting no change gives 1.03", "least_change_taken_as_resolved": "0.65 eV"}}, "failed": {"barrier for electrons": "an error in a change of 1.63 eV, against a bar of 0.50 and 1.60 for predicting no change"}}, "known_limit": "Against 12 measured cases on GaN and SiC, ten of this method's conduction edges were within about 0.8 eV, as often high as low. MgO's was about 3 eV too low, and that of an oxide of Al and Ti 1.5 eV too high. So a change in the barrier for electrons between insulators was no better than predicting none.", "caveats": ["By our own rule, a cell is partly crystallised if its cations' strongest Bragg peak is over half a perfect crystal's. Glassy ones have 0.15 to 0.4 of it, and some lie between.", "The hybrid's gaps of these glasses can miss those of real films by about 2 eV either way. Silica's is 9.9 eV against a measured 8.9 (Afanas'ev and Stesmans, 2000), and MgO's barriers on GaN are 2.3 eV for holes and 0.1 for electrons, against a measured 1.2 and 2.8 (Supardan and colleagues, 2019)."], "quench_ps": 13.8, "partly_crystallised": false, "strongest_bragg_peak_of_the_cations": 0.178, "barriers_ev": {"electrons": -0.78, "holes": 1.64}, "r2scan_gap_at_one_k_point_ev": 2.083, "largest_force_left_ev_angstrom": 0.198, "structure_from_learned_potential": {"lattice_angstrom": [[9.228, 5.328, 0.0], [-9.228, 5.328, 0.0], [0.0, 0.0, 46.386]], "sites_fractional": [["Si", 0.9978, 0.5019, 0.5885], ["Si", 0.1671, 0.8342, 0.5908], ["Si", 0.9994, 0.0009, 0.591], ["Si", 0.1667, 0.3364, 0.5905], ["Si", 0.3302, 0.6679, 0.5894], ["Si", 0.3337, 0.1654, 0.5921], ["Si", 0.4964, 0.5002, 0.591], ["Si", 0.664, 0.8337, 0.5924], ["Si", 0.501, 0.0039, 0.5912], ["Si", 0.6685, 0.3383, 0.5915], ["Si", 0.8291, 0.6665, 0.5911], ["Si", 0.8348, 0.1675, 0.5916], ["C", 0.1655, 0.6686, 0.5762], ["C", 0.3336, 0.0011, 0.5773], ["C", 0.1673, 0.168, 0.5782], ["C", 0.3323, 0.5012, 0.5767], ["C", 0.5001, 0.8358, 0.5778], ["C", 0.4993, 0.3342, 0.5783], ["C", 0.6633, 0.6679, 0.5779], ["C", 0.8315, 0.9993, 0.5782], ["C", 0.669, 0.1705, 0.5781], ["C", 0.8309, 0.5021, 0.5765], ["C", 0.9985, 0.8338, 0.5779], ["C", 0.999, 0.3333, 0.577], ["Si", 0.1666, 0.6673, 0.536], ["Si", 0.3334, 0.0003, 0.5367], ["Si", 0.1669, 0.1668, 0.5369], ["Si", 0.3332, 0.5, 0.5363], ["Si", 0.5004, 0.834, 0.5368], ["Si", 0.4998, 0.3333, 0.537], ["Si", 0.666, 0.6671, 0.5369], ["Si", 0.8326, 0.9996, 0.5369], ["Si", 0.6672, 0.1676, 0.5369], ["Si", 0.8324, 0.5002, 0.5362], ["Si", 0.9997, 0.8334, 0.5368], ["Si", 0.9995, 0.3328, 0.5364], ["C", 0.1667, 0.5, 0.5231], ["C", 0.3333, 0.8333, 0.5231], ["C", 0.1667, 1.0, 0.5231], ["C", 0.3333, 0.3333, 0.5231], ["C", 0.5, 0.6667, 0.5231], ["C", 0.5, 0.1667, 0.5231], ["C", 0.6667, 0.5, 0.5231], ["C", 0.8333, 0.8333, 0.5231], ["C", 0.6667, 1.0, 0.5231], ["C", 0.8333, 0.3333, 0.5231], ["C", 0.0, 0.6667, 0.5231], ["C", 0.0, 0.1667, 0.5231], ["Si", 0.1667, 0.5, 0.4822], ["Si", 0.3333, 0.8333, 0.4822], ["Si", 0.1667, 1.0, 0.4822], ["Si", 0.3333, 0.3333, 0.4822], ["Si", 0.5, 0.6667, 0.4822], ["Si", 0.5, 0.1667, 0.4822], ["Si", 0.6667, 0.5, 0.4822], ["Si", 0.8333, 0.8333, 0.4822], ["Si", 0.6667, 1.0, 0.4822], ["Si", 0.8333, 0.3333, 0.4822], ["Si", 0.0, 0.6667, 0.4822], ["Si", 0.0, 0.1667, 0.4822], ["C", 0.1667, 0.6667, 0.4686], ["C", 0.3333, 0.0, 0.4686], ["C", 0.1667, 0.1667, 0.4686], ["C", 0.3333, 0.5, 0.4686], ["C", 0.5, 0.8333, 0.4686], ["C", 0.5, 0.3333, 0.4686], ["C", 0.6667, 0.6667, 0.4686], ["C", 0.8333, 0.0, 0.4686], ["C", 0.6667, 0.1667, 0.4686], ["C", 0.8333, 0.5, 0.4686], ["C", 0.0, 0.8333, 0.4686], ["C", 0.0, 0.3333, 0.4686], ["Si", 0.1667, 0.6667, 0.4279], ["Si", 0.3333, 0.0, 0.4279], ["Si", 0.1667, 0.1667, 0.4279], ["Si", 0.3333, 0.5, 0.4279], ["Si", 0.5, 0.8333, 0.4279], ["Si", 0.5, 0.3333, 0.4279], ["Si", 0.6667, 0.6667, 0.4279], ["Si", 0.8333, 0.0, 0.4279], ["Si", 0.6667, 0.1667, 0.4279], ["Si", 0.8333, 0.5, 0.4279], ["Si", 0.0, 0.8333, 0.4279], ["Si", 0.0, 0.3333, 0.4279], ["C", 1.0, 0.5, 0.4145], ["C", 0.1667, 0.8333, 0.4145], ["C", 0.0, 0.0, 0.4145], ["C", 0.1667, 0.3333, 0.4145], ["C", 0.3333, 0.6667, 0.4145], ["C", 0.3333, 0.1667, 0.4145], ["C", 0.5, 0.5, 0.4145], ["C", 0.6667, 0.8333, 0.4145], ["C", 0.5, 1.0, 0.4145], ["C", 0.6667, 0.3333, 0.4145], ["C", 0.8333, 0.6667, 0.4145], ["C", 0.8333, 0.1667, 0.4145], ["Si", 1.0, 0.5, 0.3737], ["Si", 0.1667, 0.8333, 0.3737], ["Si", 0.0, 0.0, 0.3737], ["Si", 0.1667, 0.3333, 0.3737], ["Si", 0.3333, 0.6667, 0.3737], ["Si", 0.3333, 0.1667, 0.3737], ["Si", 0.5, 0.5, 0.3737], ["Si", 0.6667, 0.8333, 0.3737], ["Si", 0.5, 1.0, 0.3737], ["Si", 0.6667, 0.3333, 0.3737], ["Si", 0.8333, 0.6667, 0.3737], ["Si", 0.8333, 0.1667, 0.3737], ["C", 0.1667, 0.6667, 0.3601], ["C", 0.3333, 0.0, 0.3601], ["C", 0.1667, 0.1667, 0.3601], ["C", 0.3333, 0.5, 0.3601], ["C", 0.5, 0.8333, 0.3601], ["C", 0.5, 0.3333, 0.3601], ["C", 0.6667, 0.6667, 0.3601], ["C", 0.8333, 0.0, 0.3601], ["C", 0.6667, 0.1667, 0.3601], ["C", 0.8333, 0.5, 0.3601], ["C", 0.0, 0.8333, 0.3601], ["C", 0.0, 0.3333, 0.3601], ["H", 0.1667, 0.6667, 0.337], ["H", 0.3333, 0.0, 0.337], ["H", 0.1667, 0.1667, 0.337], ["H", 0.3333, 0.5, 0.337], ["H", 0.5, 0.8333, 0.337], ["H", 0.5, 0.3333, 0.337], ["H", 0.6667, 0.6667, 0.337], ["H", 0.8333, 0.0, 0.337], ["H", 0.6667, 0.1667, 0.337], ["H", 0.8333, 0.5, 0.337], ["H", 0.0, 0.8333, 0.337], ["H", 0.0, 0.3333, 0.337], ["Si", 0.0003, 0.5028, 0.9991], ["Si", 0.1667, 0.8352, 0.0001], ["Si", 0.0012, 0.0017, 0.9991], ["Si", 0.1696, 0.335, 0.9995], ["Si", 0.334, 0.6696, 0.9999], ["Si", 0.3367, 0.17, 0.9983], ["Si", 0.5013, 0.4991, 0.0005], ["Si", 0.6661, 0.8349, 0.9999], ["Si", 0.5034, 0.001, 0.0015], ["Si", 0.6691, 0.3367, 0.0002], ["Si", 0.8347, 0.6701, 0.0011], ["Si", 0.8378, 0.1715, 0.0002], ["C", 0.167, 0.6681, 0.0132], ["C", 0.3351, 0.0024, 0.0129], ["C", 0.169, 0.1676, 0.0128], ["C", 0.3355, 0.5026, 0.0129], ["C", 0.5008, 0.8338, 0.0142], ["C", 0.5016, 0.3341, 0.0136], ["C", 0.6666, 0.6684, 0.0135], ["C", 0.8338, 0.0017, 0.013], ["C", 0.6698, 0.1699, 0.0135], ["C", 0.8346, 0.5024, 0.0137], ["C", 0.0014, 0.8363, 0.0137], ["C", 0.0033, 0.3374, 0.0131], ["Si", 0.1666, 0.6667, 0.054], ["Si", 0.3333, 0.0006, 0.054], ["Si", 0.1672, 0.1666, 0.0538], ["Si", 0.3336, 0.5004, 0.054], ["Si", 0.5001, 0.8332, 0.0546], ["Si", 0.5, 0.3332, 0.0542], ["Si", 0.6664, 0.667, 0.0543], ["Si", 0.8334, 0.0003, 0.054], ["Si", 0.6674, 0.1674, 0.0543], ["Si", 0.8336, 0.5003, 0.0543], ["Si", 0.0005, 0.8341, 0.0543], ["Si", 0.0007, 0.3342, 0.054], ["C", 0.1667, 0.5, 0.0677], ["C", 0.3333, 0.8333, 0.0677], ["C", 0.1667, 1.0, 0.0677], ["C", 0.3333, 0.3333, 0.0677], ["C", 0.5, 0.6667, 0.0677], ["C", 0.5, 0.1667, 0.0677], ["C", 0.6667, 0.5, 0.0677], ["C", 0.8333, 0.8333, 0.0677], ["C", 0.6667, 1.0, 0.0677], ["C", 0.8333, 0.3333, 0.0677], ["C", 0.0, 0.6667, 0.0677], ["C", 0.0, 0.1667, 0.0677], ["Si", 0.1667, 0.5, 0.1086], ["Si", 0.3333, 0.8333, 0.1086], ["Si", 0.1667, 1.0, 0.1086], ["Si", 0.3333, 0.3333, 0.1086], ["Si", 0.5, 0.6667, 0.1086], ["Si", 0.5, 0.1667, 0.1086], ["Si", 0.6667, 0.5, 0.1086], ["Si", 0.8333, 0.8333, 0.1086], ["Si", 0.6667, 1.0, 0.1086], ["Si", 0.8333, 0.3333, 0.1086], ["Si", 0.0, 0.6667, 0.1086], ["Si", 0.0, 0.1667, 0.1086], ["C", 0.1667, 0.6667, 0.1222], ["C", 0.3333, 0.0, 0.1222], ["C", 0.1667, 0.1667, 0.1222], ["C", 0.3333, 0.5, 0.1222], ["C", 0.5, 0.8333, 0.1222], ["C", 0.5, 0.3333, 0.1222], ["C", 0.6667, 0.6667, 0.1222], ["C", 0.8333, 0.0, 0.1222], ["C", 0.6667, 0.1667, 0.1222], ["C", 0.8333, 0.5, 0.1222], ["C", 0.0, 0.8333, 0.1222], ["C", 0.0, 0.3333, 0.1222], ["Si", 0.1667, 0.6667, 0.1629], ["Si", 0.3333, 0.0, 0.1629], ["Si", 0.1667, 0.1667, 0.1629], ["Si", 0.3333, 0.5, 0.1629], ["Si", 0.5, 0.8333, 0.1629], ["Si", 0.5, 0.3333, 0.1629], ["Si", 0.6667, 0.6667, 0.1629], ["Si", 0.8333, 0.0, 0.1629], ["Si", 0.6667, 0.1667, 0.1629], ["Si", 0.8333, 0.5, 0.1629], ["Si", 0.0, 0.8333, 0.1629], ["Si", 0.0, 0.3333, 0.1629], ["C", 1.0, 0.5, 0.1763], ["C", 0.1667, 0.8333, 0.1763], ["C", 0.0, 0.0, 0.1763], ["C", 0.1667, 0.3333, 0.1763], ["C", 0.3333, 0.6667, 0.1763], ["C", 0.3333, 0.1667, 0.1763], ["C", 0.5, 0.5, 0.1763], ["C", 0.6667, 0.8333, 0.1763], ["C", 0.5, 1.0, 0.1763], ["C", 0.6667, 0.3333, 0.1763], ["C", 0.8333, 0.6667, 0.1763], ["C", 0.8333, 0.1667, 0.1763], ["Si", 1.0, 0.5, 0.2171], ["Si", 0.1667, 0.8333, 0.2171], ["Si", 0.0, 0.0, 0.2171], ["Si", 0.1667, 0.3333, 0.2171], ["Si", 0.3333, 0.6667, 0.2171], ["Si", 0.3333, 0.1667, 0.2171], ["Si", 0.5, 0.5, 0.2171], ["Si", 0.6667, 0.8333, 0.2171], ["Si", 0.5, 1.0, 0.2171], ["Si", 0.6667, 0.3333, 0.2171], ["Si", 0.8333, 0.6667, 0.2171], ["Si", 0.8333, 0.1667, 0.2171], ["C", 0.1667, 0.6667, 0.2307], ["C", 0.3333, 0.0, 0.2307], ["C", 0.1667, 0.1667, 0.2307], ["C", 0.3333, 0.5, 0.2307], ["C", 0.5, 0.8333, 0.2307], ["C", 0.5, 0.3333, 0.2307], ["C", 0.6667, 0.6667, 0.2307], ["C", 0.8333, 0.0, 0.2307], ["C", 0.6667, 0.1667, 0.2307], ["C", 0.8333, 0.5, 0.2307], ["C", 0.0, 0.8333, 0.2307], ["C", 0.0, 0.3333, 0.2307], ["H", 0.1667, 0.6667, 0.2538], ["H", 0.3333, 0.0, 0.2538], ["H", 0.1667, 0.1667, 0.2538], ["H", 0.3333, 0.5, 0.2538], ["H", 0.5, 0.8333, 0.2538], ["H", 0.5, 0.3333, 0.2538], ["H", 0.6667, 0.6667, 0.2538], ["H", 0.8333, 0.0, 0.2538], ["H", 0.6667, 0.1667, 0.2538], ["H", 0.8333, 0.5, 0.2538], ["H", 0.0, 0.8333, 0.2538], ["H", 0.0, 0.3333, 0.2538], ["O", 0.7091, 0.6822, 0.7968], ["Zn", 0.4385, 0.6387, 0.7146], ["O", 0.1833, 0.1796, 0.9131], ["O", 0.5335, 0.0735, 0.8497], ["O", 0.496, 0.8106, 0.7957], ["O", 0.3517, 0.1814, 0.9629], ["O", 0.7566, 0.9723, 0.8307], ["Sc", 0.1771, 0.9899, 0.9073], ["Zn", 0.4988, 0.2099, 0.7483], ["O", 0.7405, 0.4165, 0.6874], ["Zn", 0.56, 0.9136, 0.7617], ["O", 0.5031, 0.4946, 0.9646], ["Zn", 0.8929, 0.7214, 0.8149], ["O", 0.1255, 0.5084, 0.8432], ["Zn", 0.0237, 0.5743, 0.7534], ["O", 0.4486, 0.6655, 0.8455], ["Zn", 0.4907, 0.6543, 0.9445], ["O", 0.3834, 0.8911, 0.6817], ["Sc", 0.5403, 0.8931, 0.8382], ["Sc", 0.086, 0.3561, 0.8735], ["Zn", 0.8436, 0.8438, 0.9371], ["O", 0.9548, 0.3629, 0.7373], ["Zn", 0.5476, 0.9949, 0.7052], ["Sc", 0.8444, 0.3424, 0.9337], ["O", 0.5631, 0.8329, 0.7241], ["Zn", 0.3375, 0.9796, 0.6509], ["Zn", 0.7673, 0.0056, 0.6578], ["O", 0.9967, 0.0032, 0.6268], ["O", 0.0497, 0.9978, 0.735], ["O", 0.6583, 0.832, 0.9639], ["O", 0.0048, 0.3318, 0.9136], ["Zn", 0.5585, 0.5852, 0.8244], ["Sc", 0.0064, 0.8213, 0.7118], ["Zn", 0.8044, 0.197, 0.7607], ["O", 0.5835, 0.6223, 0.682], ["O", 0.0882, 0.2221, 0.7869], ["Sc", 0.6243, 0.4863, 0.7058], ["O", 0.8403, 0.9206, 0.6834], ["Zn", 0.667, 0.1837, 0.6458], ["O", 0.988, 0.5045, 0.9638], ["O", 0.3386, 0.1598, 0.6277], ["Zn", 0.7527, 0.5999, 0.7636], ["O", 0.8442, 0.011, 0.9165], ["O", 0.905, 0.5873, 0.7849], ["O", 0.5084, 0.016, 0.6264], ["O", 0.8571, 0.284, 0.7994], ["Zn", 0.5031, 0.1574, 0.9443], ["O", 0.9938, 0.0014, 0.964], ["Zn", 0.7797, 0.8904, 0.7245], ["Zn", 0.3618, 0.0333, 0.8317], ["Sc", 0.5389, 0.6649, 0.8843], ["O", 0.3142, 0.1956, 0.7496], ["Zn", 0.1226, 0.3839, 0.7633], ["O", 0.8203, 0.6575, 0.6262], ["Zn", 0.325, 0.3501, 0.9364], ["O", 0.4863, 0.4998, 0.6268], ["Sc", 0.308, 0.6361, 0.8125], ["O", 0.2897, 0.4672, 0.7354], ["O", 0.6535, 0.5927, 0.8605], ["O", 0.8374, 0.1631, 0.6275], ["O", 0.6584, 0.1578, 0.9189], ["O", 0.9405, 0.7153, 0.6738], ["O", 0.1077, 0.2346, 0.6873], ["O", 0.1849, 0.9541, 0.865], ["O", 0.9377, 0.6332, 0.8475], ["Sc", 0.471, 0.6565, 0.6508], ["O", 0.5098, 0.9972, 0.9661], ["O", 0.3036, 0.8164, 0.8297], ["Zn", 0.8485, 0.3219, 0.7003], ["O", 0.9947, 0.505, 0.6233], ["O", 0.1634, 0.8309, 0.9647], ["O", 0.1662, 0.3445, 0.6259], ["O", 0.3855, 0.4768, 0.7993], ["Sc", 0.2224, 0.1583, 0.7067], ["Zn", 0.4481, 0.3314, 0.6508], ["Zn", 0.103, 0.0295, 0.839], ["O", 0.1728, 0.8394, 0.626], ["Zn", 0.6773, 0.5166, 0.9426], ["O", 0.1344, 0.5462, 0.7853], ["O", 0.0247, 0.4815, 0.6791], ["O", 0.4312, 0.311, 0.6913], ["Zn", 0.9949, 0.6737, 0.9434], ["O", 0.3075, 0.5931, 0.6811], ["O", 0.7158, 0.1314, 0.6822], ["Sc", 0.1269, 0.0653, 0.7741], ["O", 0.3232, 0.6616, 0.6245], ["O", 0.7927, 0.7016, 0.7274], ["Zn", 0.4009, 0.4084, 0.7609], ["Zn", 0.15, 0.5031, 0.6454], ["O", 0.7844, 0.0006, 0.761], ["O", 0.8869, 0.2319, 0.86], ["Zn", 0.5162, 0.0348, 0.8896], ["O", 0.5856, 0.4231, 0.7484], ["Zn", 0.2183, 0.7149, 0.694], ["Zn", 0.6873, 0.0116, 0.9417], ["Zn", 0.763, 0.8817, 0.7942], ["O", 0.6542, 0.8261, 0.6289], ["O", 0.983, 0.9275, 0.8061], ["O", 0.6716, 0.3396, 0.9645], ["Zn", 0.054, 0.8889, 0.6499], ["O", 0.112, 0.7236, 0.7262], ["O", 0.6765, 0.3495, 0.6276], ["O", 0.1726, 0.3306, 0.9646], ["Zn", 0.0511, 0.1759, 0.6494], ["O", 0.6893, 0.6767, 0.9154], ["O", 0.3407, 0.6808, 0.9643], ["Zn", 0.2616, 0.2975, 0.8166], ["O", 0.8466, 0.1816, 0.9646], ["O", 0.1171, 0.2171, 0.8468], ["O", 0.5947, 0.1064, 0.7447], ["Zn", 0.7834, 0.0515, 0.8802], ["O", 0.9917, 0.7992, 0.9116], ["O", 0.3878, 0.5268, 0.9117], ["O", 0.8125, 0.4942, 0.9147], ["O", 0.2791, 0.1217, 0.8096], ["O", 0.1761, 0.9875, 0.6832], ["O", 0.8345, 0.676, 0.9658], ["Sc", 0.9638, 0.4828, 0.815], ["Zn", 0.7713, 0.7427, 0.6612], ["Sc", 0.8211, 0.6346, 0.8857], ["O", 0.584, 0.8831, 0.8837], ["Sc", 0.922, 0.1656, 0.8214], ["O", 0.3537, 0.9741, 0.9161], ["Zn", 0.332, 0.8396, 0.9461], ["Sc", 0.8728, 0.5263, 0.6542], ["Zn", 0.1402, 0.7556, 0.8525], ["Zn", 0.1428, 0.4145, 0.7023], ["Sc", 0.0206, 0.1758, 0.9367]]}, "structure_after_r2scan": {"lattice_angstrom": [[9.228, 5.328, 0.0], [-9.228, 5.328, 0.0], [0.0, 0.0, 46.386]], "sites_fractional": [["Si", 0.9974, 0.4999, 0.5884], ["Si", 0.1664, 0.832, 0.5906], ["Si", 0.9981, 0.9986, 0.5913], ["Si", 0.1655, 0.335, 0.5899], ["Si", 0.3294, 0.6654, 0.5896], ["Si", 0.331, 0.1653, 0.5912], ["Si", 0.4963, 0.4984, 0.5908], ["Si", 0.6627, 0.8292, 0.5926], ["Si", 0.4983, 0.0017, 0.5915], ["Si", 0.6667, 0.3339, 0.5914], ["Si", 0.8283, 0.6637, 0.5908], ["Si", 0.8348, 0.1648, 0.5919], ["C", 0.165, 0.6666, 0.5762], ["C", 0.3322, 0.0002, 0.5774], ["C", 0.1649, 0.166, 0.5777], ["C", 0.3323, 0.4999, 0.5765], ["C", 0.499, 0.8342, 0.5783], ["C", 0.4989, 0.3321, 0.5781], ["C", 0.6633, 0.6652, 0.5775], ["C", 0.8306, 0.9966, 0.5784], ["C", 0.6678, 0.1673, 0.5783], ["C", 0.8297, 0.4989, 0.5767], ["C", 0.9979, 0.8318, 0.578], ["C", 0.9979, 0.3317, 0.5768], ["Si", 0.1666, 0.6669, 0.5361], ["Si", 0.3332, 0.0001, 0.5367], ["Si", 0.1663, 0.1663, 0.5367], ["Si", 0.3333, 0.5, 0.5363], ["Si", 0.5002, 0.8337, 0.537], ["Si", 0.5, 0.3331, 0.5369], ["Si", 0.6659, 0.6666, 0.5368], ["Si", 0.8325, 0.999, 0.5371], ["Si", 0.6671, 0.167, 0.5371], ["Si", 0.8321, 0.4995, 0.5363], ["Si", 0.9995, 0.8331, 0.5369], ["Si", 0.9993, 0.3325, 0.5364], ["C", 0.1667, 0.5, 0.5231], ["C", 0.3333, 0.8333, 0.5231], ["C", 0.1667, 1.0, 0.5231], ["C", 0.3333, 0.3333, 0.5231], ["C", 0.5, 0.6667, 0.5231], ["C", 0.5, 0.1667, 0.5231], ["C", 0.6667, 0.5, 0.5231], ["C", 0.8333, 0.8333, 0.5231], ["C", 0.6667, 1.0, 0.5231], ["C", 0.8333, 0.3333, 0.5231], ["C", 0.0, 0.6667, 0.5231], ["C", 0.0, 0.1667, 0.5231], ["Si", 0.1667, 0.5, 0.4822], ["Si", 0.3333, 0.8333, 0.4822], ["Si", 0.1667, 1.0, 0.4822], ["Si", 0.3333, 0.3333, 0.4822], ["Si", 0.5, 0.6667, 0.4822], ["Si", 0.5, 0.1667, 0.4822], ["Si", 0.6667, 0.5, 0.4822], ["Si", 0.8333, 0.8333, 0.4822], ["Si", 0.6667, 1.0, 0.4822], ["Si", 0.8333, 0.3333, 0.4822], ["Si", 0.0, 0.6667, 0.4822], ["Si", 0.0, 0.1667, 0.4822], ["C", 0.1667, 0.6667, 0.4686], ["C", 0.3333, 0.0, 0.4686], ["C", 0.1667, 0.1667, 0.4686], ["C", 0.3333, 0.5, 0.4686], ["C", 0.5, 0.8333, 0.4686], ["C", 0.5, 0.3333, 0.4686], ["C", 0.6667, 0.6667, 0.4686], ["C", 0.8333, 0.0, 0.4686], ["C", 0.6667, 0.1667, 0.4686], ["C", 0.8333, 0.5, 0.4686], ["C", 0.0, 0.8333, 0.4686], ["C", 0.0, 0.3333, 0.4686], ["Si", 0.1667, 0.6667, 0.4279], ["Si", 0.3333, 0.0, 0.4279], ["Si", 0.1667, 0.1667, 0.4279], ["Si", 0.3333, 0.5, 0.4279], ["Si", 0.5, 0.8333, 0.4279], ["Si", 0.5, 0.3333, 0.4279], ["Si", 0.6667, 0.6667, 0.4279], ["Si", 0.8333, 0.0, 0.4279], ["Si", 0.6667, 0.1667, 0.4279], ["Si", 0.8333, 0.5, 0.4279], ["Si", 0.0, 0.8333, 0.4279], ["Si", 0.0, 0.3333, 0.4279], ["C", 1.0, 0.5, 0.4145], ["C", 0.1667, 0.8333, 0.4145], ["C", 0.0, 0.0, 0.4145], ["C", 0.1667, 0.3333, 0.4145], ["C", 0.3333, 0.6667, 0.4145], ["C", 0.3333, 0.1667, 0.4145], ["C", 0.5, 0.5, 0.4145], ["C", 0.6667, 0.8333, 0.4145], ["C", 0.5, 1.0, 0.4145], ["C", 0.6667, 0.3333, 0.4145], ["C", 0.8333, 0.6667, 0.4145], ["C", 0.8333, 0.1667, 0.4145], ["Si", 1.0, 0.5, 0.3737], ["Si", 0.1667, 0.8333, 0.3737], ["Si", 0.0, 0.0, 0.3737], ["Si", 0.1667, 0.3333, 0.3737], ["Si", 0.3333, 0.6667, 0.3737], ["Si", 0.3333, 0.1667, 0.3737], ["Si", 0.5, 0.5, 0.3737], ["Si", 0.6667, 0.8333, 0.3737], ["Si", 0.5, 1.0, 0.3737], ["Si", 0.6667, 0.3333, 0.3737], ["Si", 0.8333, 0.6667, 0.3737], ["Si", 0.8333, 0.1667, 0.3737], ["C", 0.1667, 0.6667, 0.3601], ["C", 0.3333, 0.0, 0.3601], ["C", 0.1667, 0.1667, 0.3601], ["C", 0.3333, 0.5, 0.3601], ["C", 0.5, 0.8333, 0.3601], ["C", 0.5, 0.3333, 0.3601], ["C", 0.6667, 0.6667, 0.3601], ["C", 0.8333, 0.0, 0.3601], ["C", 0.6667, 0.1667, 0.3601], ["C", 0.8333, 0.5, 0.3601], ["C", 0.0, 0.8333, 0.3601], ["C", 0.0, 0.3333, 0.3601], ["H", 0.1667, 0.6667, 0.337], ["H", 0.3333, 0.0, 0.337], ["H", 0.1667, 0.1667, 0.337], ["H", 0.3333, 0.5, 0.337], ["H", 0.5, 0.8333, 0.337], ["H", 0.5, 0.3333, 0.337], ["H", 0.6667, 0.6667, 0.337], ["H", 0.8333, 0.0, 0.337], ["H", 0.6667, 0.1667, 0.337], ["H", 0.8333, 0.5, 0.337], ["H", 0.0, 0.8333, 0.337], ["H", 0.0, 0.3333, 0.337], ["Si", 0.9997, 0.5005, 0.9991], ["Si", 0.1661, 0.8334, 0.0], ["Si", 0.0006, 0.9994, 0.9993], ["Si", 0.1689, 0.3329, 0.9995], ["Si", 0.3332, 0.6675, 0.9999], ["Si", 0.3362, 0.1682, 0.9982], ["Si", 0.5013, 0.4973, 0.0006], ["Si", 0.6652, 0.8321, 1.0], ["Si", 0.5031, 0.9989, 0.0016], ["Si", 0.6683, 0.3343, 0.0002], ["Si", 0.8343, 0.6681, 0.0011], ["Si", 0.8373, 0.1692, 0.0003], ["C", 0.1665, 0.6664, 0.0131], ["C", 0.3347, 0.0007, 0.0127], ["C", 0.1686, 0.1658, 0.0128], ["C", 0.335, 0.5007, 0.0128], ["C", 0.5002, 0.8318, 0.0142], ["C", 0.5011, 0.3322, 0.0136], ["C", 0.6664, 0.6665, 0.0135], ["C", 0.8332, 0.9996, 0.013], ["C", 0.6694, 0.168, 0.0135], ["C", 0.834, 0.5005, 0.0136], ["C", 0.0011, 0.8343, 0.0137], ["C", 0.0029, 0.3355, 0.0131], ["Si", 0.1664, 0.6663, 0.054], ["Si", 0.3332, 0.0003, 0.0539], ["Si", 0.1672, 0.1662, 0.0537], ["Si", 0.3334, 0.5001, 0.054], ["Si", 0.5, 0.8328, 0.0545], ["Si", 0.4999, 0.3328, 0.0542], ["Si", 0.6664, 0.6667, 0.0543], ["Si", 0.8332, 0.9998, 0.054], ["Si", 0.6673, 0.1671, 0.0543], ["Si", 0.8334, 0.4999, 0.0542], ["Si", 0.0004, 0.8337, 0.0543], ["Si", 0.0006, 0.3339, 0.054], ["C", 0.1667, 0.5, 0.0677], ["C", 0.3333, 0.8333, 0.0677], ["C", 0.1667, 1.0, 0.0677], ["C", 0.3333, 0.3333, 0.0677], ["C", 0.5, 0.6667, 0.0677], ["C", 0.5, 0.1667, 0.0677], ["C", 0.6667, 0.5, 0.0677], ["C", 0.8333, 0.8333, 0.0677], ["C", 0.6667, 1.0, 0.0677], ["C", 0.8333, 0.3333, 0.0677], ["C", 0.0, 0.6667, 0.0677], ["C", 0.0, 0.1667, 0.0677], ["Si", 0.1667, 0.5, 0.1086], ["Si", 0.3333, 0.8333, 0.1086], ["Si", 0.1667, 1.0, 0.1086], ["Si", 0.3333, 0.3333, 0.1086], ["Si", 0.5, 0.6667, 0.1086], ["Si", 0.5, 0.1667, 0.1086], ["Si", 0.6667, 0.5, 0.1086], ["Si", 0.8333, 0.8333, 0.1086], ["Si", 0.6667, 1.0, 0.1086], ["Si", 0.8333, 0.3333, 0.1086], ["Si", 0.0, 0.6667, 0.1086], ["Si", 0.0, 0.1667, 0.1086], ["C", 0.1667, 0.6667, 0.1222], ["C", 0.3333, 0.0, 0.1222], ["C", 0.1667, 0.1667, 0.1222], ["C", 0.3333, 0.5, 0.1222], ["C", 0.5, 0.8333, 0.1222], ["C", 0.5, 0.3333, 0.1222], ["C", 0.6667, 0.6667, 0.1222], ["C", 0.8333, 0.0, 0.1222], ["C", 0.6667, 0.1667, 0.1222], ["C", 0.8333, 0.5, 0.1222], ["C", 0.0, 0.8333, 0.1222], ["C", 0.0, 0.3333, 0.1222], ["Si", 0.1667, 0.6667, 0.1629], ["Si", 0.3333, 0.0, 0.1629], ["Si", 0.1667, 0.1667, 0.1629], ["Si", 0.3333, 0.5, 0.1629], ["Si", 0.5, 0.8333, 0.1629], ["Si", 0.5, 0.3333, 0.1629], ["Si", 0.6667, 0.6667, 0.1629], ["Si", 0.8333, 0.0, 0.1629], ["Si", 0.6667, 0.1667, 0.1629], ["Si", 0.8333, 0.5, 0.1629], ["Si", 0.0, 0.8333, 0.1629], ["Si", 0.0, 0.3333, 0.1629], ["C", 1.0, 0.5, 0.1763], ["C", 0.1667, 0.8333, 0.1763], ["C", 0.0, 0.0, 0.1763], ["C", 0.1667, 0.3333, 0.1763], ["C", 0.3333, 0.6667, 0.1763], ["C", 0.3333, 0.1667, 0.1763], ["C", 0.5, 0.5, 0.1763], ["C", 0.6667, 0.8333, 0.1763], ["C", 0.5, 1.0, 0.1763], ["C", 0.6667, 0.3333, 0.1763], ["C", 0.8333, 0.6667, 0.1763], ["C", 0.8333, 0.1667, 0.1763], ["Si", 1.0, 0.5, 0.2171], ["Si", 0.1667, 0.8333, 0.2171], ["Si", 0.0, 0.0, 0.2171], ["Si", 0.1667, 0.3333, 0.2171], ["Si", 0.3333, 0.6667, 0.2171], ["Si", 0.3333, 0.1667, 0.2171], ["Si", 0.5, 0.5, 0.2171], ["Si", 0.6667, 0.8333, 0.2171], ["Si", 0.5, 1.0, 0.2171], ["Si", 0.6667, 0.3333, 0.2171], ["Si", 0.8333, 0.6667, 0.2171], ["Si", 0.8333, 0.1667, 0.2171], ["C", 0.1667, 0.6667, 0.2307], ["C", 0.3333, 0.0, 0.2307], ["C", 0.1667, 0.1667, 0.2307], ["C", 0.3333, 0.5, 0.2307], ["C", 0.5, 0.8333, 0.2307], ["C", 0.5, 0.3333, 0.2307], ["C", 0.6667, 0.6667, 0.2307], ["C", 0.8333, 0.0, 0.2307], ["C", 0.6667, 0.1667, 0.2307], ["C", 0.8333, 0.5, 0.2307], ["C", 0.0, 0.8333, 0.2307], ["C", 0.0, 0.3333, 0.2307], ["H", 0.1667, 0.6667, 0.2538], ["H", 0.3333, 0.0, 0.2538], ["H", 0.1667, 0.1667, 0.2538], ["H", 0.3333, 0.5, 0.2538], ["H", 0.5, 0.8333, 0.2538], ["H", 0.5, 0.3333, 0.2538], ["H", 0.6667, 0.6667, 0.2538], ["H", 0.8333, 0.0, 0.2538], ["H", 0.6667, 0.1667, 0.2538], ["H", 0.8333, 0.5, 0.2538], ["H", 0.0, 0.8333, 0.2538], ["H", 0.0, 0.3333, 0.2538], ["O", 0.7107, 0.6617, 0.7968], ["Zn", 0.4397, 0.6179, 0.7139], ["O", 0.1792, 0.174, 0.912], ["O", 0.5361, 0.0577, 0.8491], ["O", 0.4937, 0.7914, 0.7958], ["O", 0.3506, 0.1785, 0.9625], ["O", 0.757, 0.9506, 0.8299], ["Sc", 0.177, 0.9836, 0.9072], ["Zn", 0.5057, 0.1926, 0.7477], ["O", 0.7404, 0.4047, 0.6872], ["Zn", 0.5622, 0.8954, 0.762], ["O", 0.5039, 0.4919, 0.9647], ["Zn", 0.8951, 0.7005, 0.8143], ["O", 0.125, 0.4802, 0.8424], ["Zn", 0.0272, 0.5579, 0.7534], ["O", 0.4492, 0.6478, 0.8455], ["Zn", 0.4845, 0.646, 0.9449], ["O", 0.3975, 0.871, 0.6824], ["Sc", 0.5402, 0.8745, 0.8379], ["Sc", 0.088, 0.333, 0.8739], ["Zn", 0.8391, 0.8356, 0.938], ["O", 0.9538, 0.3463, 0.7381], ["Zn", 0.5693, 0.9785, 0.7041], ["Sc", 0.8453, 0.336, 0.9339], ["O", 0.564, 0.8105, 0.725], ["Zn", 0.3315, 0.9497, 0.6532], ["Zn", 0.8664, 0.064, 0.6616], ["O", 0.0023, 0.0028, 0.6273], ["O", 0.0588, 0.985, 0.7336], ["O", 0.6562, 0.8259, 0.9638], ["O", 0.003, 0.3227, 0.9132], ["Zn", 0.5595, 0.569, 0.8246], ["Sc", 0.0042, 0.804, 0.7113], ["Zn", 0.807, 0.1782, 0.7609], ["O", 0.5842, 0.6117, 0.6818], ["O", 0.0916, 0.2049, 0.786], ["Sc", 0.6236, 0.4739, 0.7053], ["O", 0.8495, 0.9086, 0.6843], ["Zn", 0.6706, 0.163, 0.6462], ["O", 0.9879, 0.5004, 0.9637], ["O", 0.3285, 0.169, 0.6272], ["Zn", 0.7533, 0.5785, 0.7636], ["O", 0.842, 0.002, 0.9174], ["O", 0.9054, 0.5658, 0.7849], ["O", 0.4991, 0.0165, 0.6268], ["O", 0.8569, 0.2627, 0.7998], ["Zn", 0.5033, 0.1526, 0.9442], ["O", 0.9941, 0.997, 0.9641], ["Zn", 0.7792, 0.8714, 0.7244], ["Zn", 0.3636, 0.0164, 0.8313], ["Sc", 0.5389, 0.6495, 0.8847], ["O", 0.3206, 0.1773, 0.7488], ["Zn", 0.1248, 0.366, 0.7619], ["O", 0.8201, 0.6524, 0.626], ["Zn", 0.3244, 0.3395, 0.9375], ["O", 0.4878, 0.4949, 0.6266], ["Sc", 0.3077, 0.6154, 0.8126], ["O", 0.2892, 0.44, 0.7336], ["O", 0.6538, 0.5774, 0.8607], ["O", 0.8354, 0.1598, 0.6274], ["O", 0.6581, 0.1511, 0.9186], ["O", 0.9373, 0.7025, 0.6737], ["O", 0.1085, 0.2069, 0.6834], ["O", 0.1881, 0.9427, 0.865], ["O", 0.9413, 0.6186, 0.8476], ["Sc", 0.4717, 0.6511, 0.6502], ["O", 0.5103, 0.9943, 0.9661], ["O", 0.3027, 0.7962, 0.8302], ["Zn", 0.8525, 0.3169, 0.7012], ["O", 0.9942, 0.5021, 0.6232], ["O", 0.1628, 0.829, 0.9645], ["O", 0.1659, 0.3399, 0.6252], ["O", 0.3879, 0.458, 0.799], ["Sc", 0.2308, 0.1424, 0.7059], ["Zn", 0.4903, 0.3325, 0.6486], ["Zn", 0.1037, 0.0096, 0.8378], ["O", 0.1722, 0.8335, 0.6258], ["Zn", 0.6773, 0.5104, 0.9428], ["O", 0.136, 0.5259, 0.7849], ["O", 0.0236, 0.4627, 0.6789], ["O", 0.4353, 0.2981, 0.6888], ["Zn", 0.9948, 0.6693, 0.9437], ["O", 0.3063, 0.5756, 0.6812], ["O", 0.735, 0.1271, 0.683], ["Sc", 0.1315, 0.0487, 0.7732], ["O", 0.3212, 0.6557, 0.6248], ["O", 0.7954, 0.6863, 0.728], ["Zn", 0.4021, 0.3877, 0.7606], ["Zn", 0.1453, 0.4909, 0.6447], ["O", 0.7879, 0.9819, 0.761], ["O", 0.8884, 0.2087, 0.8601], ["Zn", 0.5186, 0.0257, 0.8893], ["O", 0.587, 0.4052, 0.7477], ["Zn", 0.2288, 0.7016, 0.6958], ["Zn", 0.6862, 0.0059, 0.9423], ["Zn", 0.7686, 0.862, 0.7937], ["O", 0.6505, 0.8104, 0.6283], ["O", 0.9858, 0.9062, 0.8046], ["O", 0.6697, 0.3343, 0.9643], ["Zn", 0.0443, 0.8709, 0.649], ["O", 0.1118, 0.7063, 0.7259], ["O", 0.6691, 0.338, 0.6282], ["O", 0.1709, 0.3263, 0.9645], ["Zn", 0.1682, 0.184, 0.6454], ["O", 0.6919, 0.6685, 0.915], ["O", 0.3384, 0.6769, 0.9641], ["Zn", 0.2625, 0.2791, 0.816], ["O", 0.8456, 0.177, 0.9646], ["O", 0.1186, 0.1964, 0.8459], ["O", 0.5999, 0.0877, 0.7447], ["Zn", 0.7798, 0.0342, 0.8809], ["O", 0.9943, 0.7923, 0.9112], ["O", 0.3878, 0.5149, 0.9122], ["O", 0.8135, 0.4863, 0.9148], ["O", 0.2809, 0.1032, 0.8089], ["O", 0.1875, 0.9741, 0.681], ["O", 0.8341, 0.6725, 0.9657], ["Sc", 0.9653, 0.4616, 0.8149], ["Zn", 0.7648, 0.7433, 0.6587], ["Sc", 0.8236, 0.6249, 0.8857], ["O", 0.5814, 0.8676, 0.8836], ["Sc", 0.9237, 0.1454, 0.8215], ["O", 0.3554, 0.9704, 0.9158], ["Zn", 0.3319, 0.8378, 0.9466], ["Sc", 0.8704, 0.5164, 0.6539], ["Zn", 0.1418, 0.7445, 0.8529], ["Zn", 0.1476, 0.3902, 0.6985], ["Sc", 0.0198, 0.1694, 0.9373]]}, "definitions": "The barrier for holes is the channel's valence edge less the insulator's, and that for electrons is the insulator's conduction edge less the channel's. By our own rule, the glass's valence edge passes over one filled level for every 20 anions, which in oxides usually puts it 0.2 to 0.7 eV under the highest, and with nitrogen can put it further. Its conduction edge passes over up to as many empty levels that are spread over fewer than ten atoms.", "run_times": ["r²SCAN and HSE06 on the channel's crystal (8 atoms): 8 s on 16 vCPUs (Intel Xeon).", "melt, quench and vibrations of the glass with PET-MAD, 6 runs (129 atoms): 2,349 to 2,525 s each on 4 vCPUs (AMD EPYC).", "r²SCAN relaxation of the glass in the DFT code, 6 runs (129 atoms): 140 to 908 s each on 16 vCPUs (AMD EPYC, Intel Xeon).", "levels of the glass in the DFT code, once with HSE06 and twice with dielectric-dependent PBE0, 6 runs (129 atoms): 448 to 1,075 s each on 16 vCPUs (AMD EPYC, Intel Xeon).", "melt and quench of the insulator on the channel with PET-MAD, 10 runs (296 atoms): 788 to 2,627 s each on 16 vCPUs (AMD EPYC, Intel Xeon).", "r²SCAN relaxation of the stack in the DFT code, 10 runs (392 atoms): 225 to 623 s each on 16 vCPUs (AMD EPYC, Intel Xeon)."]}